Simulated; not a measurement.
{"formula": "ScAlCO", "space_group": "P6_3mc", "property": "point defect", "of": {"defect": "Cr on Sc's site"}, "method": {"name": "r²SCAN supercell at one k-point, searched from several starting structures in PBEsol, relaxed in VASP, given its energies by single points in our DFT code, corrected for its size, and set against HSE06's band edges", "program": "VASP 6.6.1 for the supercells' structures, with our DFT code for their energies, our DFT code for the band edges and the permittivity, and pydefect 0.10.1 for the correction", "known_error": "Twenty-nine levels of Ti to Cu, nearly all in tetrahedral semiconductors, were 0.2 eV from measured ones on average, but both in gaps of over 3.5 eV were 0.8 too high; formation energies were 0.5 eV off for Schottky and Frenkel pairs, nearly all in halides, and a like calculation of neutral oxygen vacancies was 0.8 eV off. All those tests but the oxygen vacancies' had VASP's energies for the supercells, and not our DFT code's. The cells weren't relaxed again in our DFT code, which would usually change the energies only slightly."}, "notes": ["Charges from +3 to −1 were calculated, in a supercell of 72 atoms whose images lie 9.7 Å apart. There, at one mean-value k-point, away from Γ, VASP relaxed 28 defect structures with PBEsol, and then, with r²SCAN, the best at each charge that the defect held. A relaxation stops, often at its first step in the second functional, once it is predicted to gain under 4 meV more in the first or 8 meV in the second, and that gain is counted. One that runs out of steps may have up to 50 meV left. The size correction (after Kumagai and Oba) uses a static permittivity of 13 to 22 by axis.", "O₂ is taken as no richer than at 1000 K and 1 bar, and all else is at 0 K.", "The remaining notes are on the crystal's structure and ground state.", "The gap in r²SCAN is typically 20 to 30% too narrow, by our tests."], "caution": "Some of these results are doubtful; see the notes after them.", "values": {"host_band_gap_eV": 2.17, "stable_charges": [0], "further_charges_may_be_stable": true, "transition_levels": [], "formation_energy_with_fermi_level_at_valence_band_top_eV": {"+3": 1.89, "+2": 1.36, "+1": 1.25, "0": 1.04}, "formation_energy_with_fermi_level_in_mid_gap_eV": 1.04, "growth_for_these_energies": {"favours_the_defect": "most", "chemical_potentials_from_elements_at_0_K_eV": {"Cr": -0.03, "Sc": -2.05}, "in_equilibrium_with": ["elemental C", "solid ScAl₃C₃ from the Materials Project", "solid Cr₄Al from Alexandria", "solid Al₂O₃ from the Materials Project"]}, "unpaired_electrons": {"0": 3}}, "structure": {"cell": {"a": 3.245, "c": 10.177}, "sites": [["Sc", "2b", "1/3", "2/3", 0], ["Al", "2a", 0, 0, 0.2167], ["C", "2b", "1/3", "2/3", 0.6381], ["O", "2a", 0, 0, 0.3932]], "relaxed_in": "r²SCAN", "starting_structure": "a calculated one from the Materials Project"}, "ground_state": {"method": "r²SCAN", "program": "our DFT code", "energy_above_hull_meV_per_atom": 0, "magnetic_order": "none"}, "notes_on_the_results": {"notes": ["Aligned by the mean electrostatic potential, HSE06's valence-band top lies 0.36 eV below r²SCAN's, and its conduction-band bottom 0.29 eV above r²SCAN's, whose gap is 1.52 eV with the supercell's settings. Unless it is said below, a deep level stays put while those edges move, so its depth changes by that edge's shift.", "The formation energies and levels are from single points in our DFT code with r²SCAN, at the same k-point, on the structures that VASP relaxed: the perfect cell's and the defect's at charges of +3, +2, +1 and 0. The elements' energies are our DFT code's too, as the chemical potentials are. The structures, the spins and the orbitals that decide which states count are VASP's. So are r²SCAN's own gap and band edges above. Any other structure's energy is VASP's, plus the two codes' difference at the nearest of those charges.", "The defect is neutral at every Fermi level, with no level in the gap. No positive state was found to be stable in the gap (though the crossing (+1/0) lies only 0.22 eV inside the valence band).", "At a charge of 0, with three unpaired electrons and 95% of the atoms' spin on one Cr, it has 3 O at 2.15 to 2.17 Å and 3 C at 2.24 Å, where Sc had 3 O at 2.17 Å and 3 C at 2.34 Å.", "At a charge of +3 at least one starting structure didn't settle, or rearranged the whole cell, and is left out. Where Cr has a partly filled d or f shell, its levels are less sure, since r²SCAN misplaces such a shell. At a charge of +3 a state with two unpaired electrons lay lowest in PBEsol, but had some of its charge in a band. So the one that was kept, with no unpaired electrons, may be an excited state, and that charge more stable than it seems. At a charge of +2 a state with three unpaired electrons lay lowest in PBEsol, but had some of its charge in a band. So the one that was kept, with one unpaired electron, may be an excited state, and that charge more stable than it seems. At a charge of +1 the defect misses being stable only because an empty level with a wide orbital is taken to move with the valence-band top. If that level is really the defect's own, the defect may turn positive in the gap after all.", "At a charge of +1, where it isn't stable, the last carriers may be the band's own, which only so small a cell holds near the defect. Only the nearest neighbours are listed, so longer bonds may be left out."]}, "run_times": {"this_property": ["Our DFT code, r²SCAN single point, 6 runs: from 4 s (8 atoms, 147 k-points) to 61 s (72 atoms, 1 k-point, spin-polarised) on 4 vCPUs (Intel Xeon), summing to 3.7 min.", "Our DFT code, HSE06 single point with band energies (8 atoms, 147 k-points, bands at 2 k-points): 23 s on 16 vCPUs (AMD EPYC).", "Our DFT code, r²SCAN single point with band energies (8 atoms, 243 k-points, bands at 4 k-points): 5 s on 4 vCPUs (AMD EPYC).", "Our DFT code, r²SCAN DFPT Γ-point phonons, permittivity and Born charges with their ground state (8 atoms, 243 k-points, 576-point k-mesh for the density and further k-points of its own for the field's response): 21 s on 16 vCPUs (AMD EPYC).", "pydefect, finite-size charge corrections, 29 runs: 2 to 4 s each on 4 vCPUs, summing to 75 s.", "Its runs, timed or not, include those on the perfect crystal, and any on an element, but not those behind its hull of competing phases."]}}